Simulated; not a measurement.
{"material": "K(110) on ZrO₂(111) (baddeleyite structure)", "family": "metal films on oxides and halides", "design": {"metal": "K(110)", "substrate": "ZrO2(111)"}, "interface": "K(110) on ZrO₂(111) (baddeleyite structure)", "metal_structure": "bcc", "model": "A clean film on a clean face, at 0 K. It is strained to a common cell with at least six of its atoms to a layer, and never to a smaller one or a multiple of that, even where the two lattices match, so it usually meets the face at many different sites. The work of adhesion is the work to part them, or twice the metal's surface energy if that is less. The contact angle follows from it by the Young–Dupré equation.", "method": "r²SCAN+rVV10 with PAW at 450 eV, in the DFT code. The learned potential PET-MAD searched for the face's reconstruction and the film's placing, and DFT relaxed the lowest that it found, with the ceramic's lower half held and the film's outer layers rigid. There is no dipole correction. Each material's crystal and surface energy, and an insulator's band edges, were calculated once beforehand, and aren't among this design's timed runs.", "check_against_measurements": {"summary": "The work of adhesion was compared with published wetting, mostly read at second hand (Harding 1970, Ogino 1973, Li 1992, Gladkikh 2015, and others). Nearly all is of liquid drops, whose works were divided by 0.78, the median ratio of the liquids' measured tensions to the calculated surface energies. On 46 pairs, changes were 0.73 J/m² off, against 0.84 for predicting none, but changes of substrate alone were no better than predicting none, and Fe, Co and Ni on silica came out about 1 J/m² too low. So the least change is supported only for a change of metal. A single contact angle, fitted to all pairs, does better, at 0.60. Pairs that reacted in the laboratory were left out, though some are allowed here, such as Ti on MgO. The angle was not scored, and the height and the barrier are unchecked. Three pairs that were found later, on Y₂O₃ and BaTiO₃, were missed by 0.4 to 0.6 J/m², and leave those figures nearly as they are. Only 16 of the listed crystals were compared, so the rest are unchecked, as are films of Sb, Bi and compounds.", "properties": {"work of adhesion": {"bar": "missed, with an error in a change of 0.73 J/m² where at most 0.45 was allowed, and 73% of signs right where 80% were needed", "least_change_taken_as_resolved": "0.8 J/m²"}}, "failed": {"a work of adhesion's change between two substrates": "an error in a change of 0.68 J/m², against a bar of 0.45 and 0.60 for predicting no change"}}, "known_limit": "The work to part is the strained film's, while the metal's surface energy is the unstrained one. The contact angle, the cap on the work of adhesion and any interface energy therefore mix the two, and may be biased where the strain changes the film's area by over 5%, as it does in this cell. The size of that bias wasn't calculated.", "warnings": ["A barrier below about 1 eV may be no barrier at all, since r²SCAN's Fermi level stops near its own conduction edge, which lies up to 0.8 eV below HSE06's."], "caution": "Some of these results are doubtful; see the notes after them.", "work_of_adhesion_J_per_m2": 0.26, "work_to_part_J_per_m2": 0.39, "work_to_part_before_sides_relax_J_per_m2": 0.56, "work_to_part_by_PET_MAD_J_per_m2": 0.49, "given_back_as_sides_relax_J_per_m2": {"film": 0.08, "ceramic": 0.09}, "contact_angle_degrees": 0, "metal_surface_energy_J_per_m2": 0.13, "ceramic_surface_energy_mean_of_both_faces_J_per_m2": 1.57, "first_layer_above_highest_ceramic_atom_angstrom": 2.04, "first_layer_to_nearest_ceramic_atom": {"K–O": {"least_angstrom": 2.62, "mean_angstrom": 2.73, "film_atoms": 7, "film_atoms_near_the_least": 7, "near_means_within_angstrom": 0.35}, "K–Zr": {"least_angstrom": 3.52, "mean_angstrom": 3.66, "film_atoms": 7, "film_atoms_near_the_least": 6, "near_means_within_angstrom": 0.35}}, "in_the_top_angstrom_of_a_cell_of_the_bare_face": "4 O and 1 Zr", "area_angstrom2": 148.3, "film_principal_strains": [0.0599, 0.0054], "angle_as_laid_between_film_shortest_in_plane_bond_and_face_shortest_repeat_degrees": 24.0, "k_mesh": [3, 2, 1], "electron_barrier_with_HSE06_edges_eV": 0.3, "ceramic_HSE06_gap_on_its_mesh_eV": 5.23, "barrier_range_over_the_middle_atoms_eV": 0.79, "barrier_definition": "The bulk's HSE06 conduction edge, lined up on the electrostatic potential at the slab's middle atoms, less the slab's r²SCAN+rVV10 Fermi level. The range is the span of those atoms' line-ups. That span is between single sites of a thin, relaxed slab, and isn't the mean's error. In 173 test designs the innermost atoms alone moved the mean by at most about 0.25 eV.", "bulk_HSE06_and_r2SCAN_edges_seconds_on_16_CPUs": 103, "crystals": ["ZrO₂ is indexed in P21/c, with a = 5.131 Å, b = 5.232 Å, c = 5.290 Å, β = 99.2°, as DFT relaxed it."], "structure_relaxed_by_PET_MAD": {"cell_angstrom": [[4.184, 6.743, 0.0], [-17.8, 6.743, 0.0], [0.0, 0.0, 32.566]], "elements": ["O", "O", "O", "O", "O", "O", "O", "O", "O", "O", "O", "O", "Zr", "Zr", "Zr", "Zr", "Zr", "Zr", "Zr", "Zr", "Zr", "Zr", "Zr", "Zr", "O", "O", "O", "O", "O", "O", "O", "O", "O", "O", "O", "O", "O", "O", "O", "O", "O", "O", "O", "O", "O", "O", "O", "O", "Zr", "Zr", "Zr", "Zr", "Zr", "Zr", "Zr", "Zr", "Zr", "Zr", "Zr", "Zr", "O", "O", "O", "O", "O", "O", "O", "O", "O", "O", "O", "O", "O", "O", "O", "O", "O", "O", "O", "O", "O", "O", "O", "O", "Zr", "Zr", "Zr", "Zr", "Zr", "Zr", "Zr", "Zr", "Zr", "Zr", "Zr", "Zr", "O", "O", "O", "O", "O", "O", "O", "O", "O", "O", "O", "O", "K", "K", "K", "K", "K", "K", "K", "K", "K", "K", "K", "K", "K", "K", "K", "K", "K", "K", "K", "K", "K", "K", "K", "K", "K", "K", "K", "K"], "positions_angstrom": [[-7.151, 10.31, 5.5], [-14.479, 10.31, 5.5], [-4.007, 3.567, 5.5], [-11.547, 9.646, 5.769], [-1.075, 2.902, 5.769], [-4.219, 9.646, 5.769], [-13.649, 5.459, 5.839], [1.007, 5.459, 5.839], [-6.321, 5.459, 5.839], [-12.974, 13.013, 6.024], [-2.502, 6.27, 6.024], [-9.83, 6.27, 6.024], [-11.669, 5.273, 6.437], [2.987, 5.273, 6.437], [-4.341, 5.273, 6.437], [-11.223, 11.625, 6.503], [-0.751, 4.881, 6.503], [-8.079, 4.881, 6.503], [-6.126, 9.055, 6.693], [-13.454, 9.055, 6.693], [-2.982, 2.312, 6.693], [-10.111, 8.342, 6.773], [0.361, 1.599, 6.773], [-2.783, 8.342, 6.773], [-4.689, 7.441, 7.093], [-12.017, 7.441, 7.093], [-1.545, 0.697, 7.093], [-8.041, 8.318, 7.156], [-15.37, 8.318, 7.156], [-0.713, 8.318, 7.156], [-10.03, 4.116, 7.619], [-13.174, 10.86, 7.619], [-2.702, 4.116, 7.619], [-10.164, 10.214, 7.751], [0.308, 3.471, 7.751], [-7.02, 3.471, 7.751], [-15.19, 5.826, 8.326], [-0.534, 5.826, 8.326], [-7.862, 5.826, 8.326], [-12.206, 5.175, 8.499], [2.45, 5.175, 8.499], [-4.878, 5.175, 8.499], [-10.042, 7.689, 8.73], [0.43, 0.945, 8.73], [-2.714, 7.689, 8.73], [-6.108, 8.602, 8.908], [-13.436, 8.602, 8.908], [-2.964, 1.859, 8.908], [-8.02, 7.625, 9.282], [-15.348, 7.625, 9.282], [-0.692, 7.625, 9.282], [-4.595, 7.146, 9.359], [-11.923, 7.146, 9.359], [2.733, 7.146, 9.359], [-9.901, 11.188, 9.516], [0.571, 4.445, 9.516], [-6.757, 4.445, 9.516], [-6.477, 10.706, 9.603], [-13.813, 10.704, 9.601], [-3.332, 3.962, 9.594], [-8.322, 9.716, 10.024], [-15.654, 9.72, 10.038], [-5.176, 2.979, 10.02], [-11.786, 10.682, 10.226], [-1.303, 3.947, 10.214], [-8.639, 3.935, 10.224], [-13.802, 6.415, 10.412], [0.857, 6.413, 10.426], [-6.47, 6.414, 10.417], [-10.865, 5.75, 10.622], [-14.006, 12.494, 10.611], [-3.523, 5.75, 10.611], [-4.292, 8.128, 11.176], [-11.638, 8.132, 11.179], [-1.165, 1.406, 11.154], [-8.67, 7.453, 11.319], [-16.003, 7.464, 11.325], [-1.324, 7.476, 11.327], [-6.447, 10.005, 11.864], [-13.785, 10.022, 11.884], [-3.299, 3.277, 11.865], [-9.764, 10.899, 11.873], [0.721, 4.175, 11.907], [-6.624, 4.15, 11.866], [-11.713, 9.988, 12.131], [-1.224, 3.273, 12.121], [-8.566, 3.23, 12.128], [-8.357, 9.277, 12.188], [-15.686, 9.277, 12.222], [-5.209, 2.559, 12.176], [-3.274, 6.704, 12.375], [-10.626, 6.726, 12.382], [4.051, 6.746, 12.35], [-14.358, 6.294, 12.422], [0.306, 6.317, 12.447], [-7.039, 6.301, 12.43], [-11.994, 12.046, 12.97], [-1.513, 5.338, 12.912], [-8.844, 5.294, 12.971], [-12.388, 6.236, 13.193], [2.302, 6.274, 13.212], [-5.051, 6.22, 13.181], [-10.269, 8.703, 13.232], [0.139, 1.955, 13.22], [-2.933, 8.685, 13.238], [-7.403, 7.974, 13.506], [-14.708, 7.971, 13.488], [-0.055, 8.014, 13.529], [-1.726, 8.69, 15.779], [-1.445, 13.688, 15.757], [-5.416, 11.392, 16.007], [-5.176, 15.788, 15.858], [-9.212, 13.908, 15.784], [-8.99, 18.262, 15.828], [2.118, 8.044, 15.273], [0.822, 5.852, 19.16], [0.607, 10.702, 19.281], [-3.776, 8.738, 19.712], [-3.889, 13.521, 19.724], [-8.235, 11.576, 19.678], [-8.278, 16.339, 19.684], [-12.692, 14.51, 19.329], [-1.508, 7.254, 23.318], [-1.66, 12.07, 23.318], [-5.996, 10.144, 23.318], [-6.148, 14.96, 23.318], [-10.484, 13.034, 23.318], [-10.636, 17.85, 23.318], [2.828, 9.18, 23.318], [0.736, 5.808, 27.066], [0.584, 10.625, 27.066], [-3.752, 8.699, 27.066], [-3.904, 13.515, 27.066], [-8.24, 11.589, 27.066], [-8.392, 16.405, 27.066], [-12.728, 14.479, 27.066]]}, "structure_relaxed_by_DFT": {"cell_angstrom": [[4.184, 6.743, 0.0], [-17.8, 6.743, 0.0], [0.0, 0.0, 32.566]], "elements": ["O", "O", "O", "O", "O", "O", "O", "O", "O", "O", "O", "O", "Zr", "Zr", "Zr", "Zr", "Zr", "Zr", "Zr", "Zr", "Zr", "Zr", "Zr", "Zr", "O", "O", "O", "O", "O", "O", "O", "O", "O", "O", "O", "O", "O", "O", "O", "O", "O", "O", "O", "O", "O", "O", "O", "O", "Zr", "Zr", "Zr", "Zr", "Zr", "Zr", "Zr", "Zr", "Zr", "Zr", "Zr", "Zr", "O", "O", "O", "O", "O", "O", "O", "O", "O", "O", "O", "O", "O", "O", "O", "O", "O", "O", "O", "O", "O", "O", "O", "O", "Zr", "Zr", "Zr", "Zr", "Zr", "Zr", "Zr", "Zr", "Zr", "Zr", "Zr", "Zr", "O", "O", "O", "O", "O", "O", "O", "O", "O", "O", "O", "O", "K", "K", "K", "K", "K", "K", "K", "K", "K", "K", "K", "K", "K", "K", "K", "K", "K", "K", "K", "K", "K", "K", "K", "K", "K", "K", "K", "K"], "positions_angstrom": [[-7.151, 10.31, 5.5], [-14.479, 10.31, 5.5], [-4.007, 3.567, 5.5], [-11.547, 9.646, 5.769], [-1.075, 2.902, 5.769], [-4.219, 9.646, 5.769], [-13.649, 5.459, 5.839], [1.007, 5.459, 5.839], [-6.321, 5.459, 5.839], [-12.974, 13.013, 6.024], [-2.502, 6.27, 6.024], [-9.83, 6.27, 6.024], [-11.669, 5.273, 6.437], [2.987, 5.273, 6.437], [-4.341, 5.273, 6.437], [-11.223, 11.625, 6.503], [-0.751, 4.881, 6.503], [-8.079, 4.881, 6.503], [-6.126, 9.055, 6.693], [-13.454, 9.055, 6.693], [-2.982, 2.312, 6.693], [-10.111, 8.342, 6.773], [0.361, 1.599, 6.773], [-2.783, 8.342, 6.773], [-4.689, 7.441, 7.093], [-12.017, 7.441, 7.093], [-1.545, 0.697, 7.093], [-8.041, 8.318, 7.156], [-15.37, 8.318, 7.156], [-0.713, 8.318, 7.156], [-10.03, 4.116, 7.619], [-13.174, 10.86, 7.619], [-2.702, 4.116, 7.619], [-10.164, 10.214, 7.751], [0.308, 3.471, 7.751], [-7.02, 3.471, 7.751], [-15.19, 5.826, 8.326], [-0.534, 5.826, 8.326], [-7.862, 5.826, 8.326], [-12.206, 5.175, 8.499], [2.45, 5.175, 8.499], [-4.878, 5.175, 8.499], [-10.042, 7.689, 8.73], [0.43, 0.945, 8.73], [-2.714, 7.689, 8.73], [-6.108, 8.602, 8.908], [-13.436, 8.602, 8.908], [-2.964, 1.859, 8.908], [-8.02, 7.625, 9.282], [-15.348, 7.625, 9.282], [-0.692, 7.625, 9.282], [-4.595, 7.146, 9.359], [-11.923, 7.146, 9.359], [2.733, 7.146, 9.359], [-9.901, 11.188, 9.516], [0.571, 4.445, 9.516], [-6.757, 4.445, 9.516], [-6.462, 10.695, 9.658], [-13.795, 10.695, 9.66], [-3.33, 3.953, 9.642], [-8.346, 9.714, 9.986], [-15.671, 9.711, 9.992], [-5.198, 2.975, 9.984], [-11.789, 10.714, 10.205], [-1.309, 3.958, 10.171], [-8.64, 3.96, 10.202], [-13.8, 6.411, 10.383], [0.863, 6.415, 10.385], [-6.46, 6.405, 10.382], [-10.878, 5.75, 10.592], [-14.021, 12.501, 10.583], [-3.515, 5.756, 10.57], [-4.272, 8.129, 11.129], [-11.618, 8.143, 11.127], [-1.156, 1.413, 11.106], [-8.641, 7.447, 11.281], [-15.987, 7.468, 11.28], [-1.289, 7.472, 11.293], [-6.427, 9.948, 11.748], [-13.771, 9.978, 11.77], [-3.284, 3.254, 11.764], [-9.782, 10.886, 11.84], [0.726, 4.186, 11.844], [-6.638, 4.14, 11.839], [-11.677, 9.946, 12.158], [-1.189, 3.269, 12.107], [-8.527, 3.19, 12.151], [-8.328, 9.284, 12.195], [-15.667, 9.29, 12.218], [-5.187, 2.564, 12.189], [-3.239, 6.689, 12.364], [-10.589, 6.711, 12.374], [4.085, 6.75, 12.333], [-14.357, 6.288, 12.424], [0.339, 6.32, 12.44], [-7.034, 6.29, 12.428], [-12.052, 12.11, 12.916], [-1.5, 5.352, 12.866], [-8.895, 5.34, 12.916], [-12.378, 6.242, 13.133], [2.332, 6.259, 13.177], [-5.028, 6.211, 13.108], [-10.237, 8.649, 13.182], [0.16, 1.956, 13.173], [-2.897, 8.626, 13.189], [-7.394, 7.951, 13.492], [-14.715, 7.968, 13.451], [-0.02, 8.01, 13.497], [-1.689, 8.481, 15.639], [-1.443, 13.883, 15.545], [-5.308, 11.501, 15.682], [-5.115, 15.765, 15.693], [-9.092, 14.16, 15.575], [-8.868, 18.453, 15.443], [2.151, 8.176, 15.194], [0.864, 5.867, 19.152], [0.643, 10.867, 19.081], [-3.759, 8.904, 19.518], [-3.836, 13.598, 19.533], [-8.183, 11.695, 19.365], [-8.229, 16.516, 19.47], [-12.617, 14.621, 19.212], [-1.505, 7.252, 23.169], [-1.657, 12.069, 23.169], [-5.993, 10.142, 23.169], [-6.145, 14.959, 23.169], [-10.481, 13.032, 23.169], [-10.633, 17.849, 23.169], [2.831, 9.179, 23.169], [0.739, 5.807, 26.918], [0.587, 10.624, 26.918], [-3.749, 8.697, 26.918], [-3.901, 13.514, 26.918], [-8.237, 11.587, 26.918], [-8.389, 16.404, 26.918], [-12.725, 14.477, 26.918]]}, "work_of_adhesion_is_capped": "The calculated work to part is larger than the metal's own work of cohesion, so the work of adhesion is the latter. The work to part is the interface's, and a margin of under about 0.1 J/m² doesn't settle which would break first.", "notes_on_the_results": {"warnings": ["The first layer's atoms have moved sideways against one another by 1.2 Å in rms, so that layer has turned or rearranged under the rest of the film, and the results are for that structure. In PET-MAD this placing takes 0.49 J/m² to part, against a median of 0.48 for all 16."]}, "run_times": ["search of a film's placings with PET-MAD (136 atoms): 161 s on 16 vCPUs (AMD EPYC).", "r²SCAN+rVV10 relaxation of a slab, 5 runs (28 to 136 atoms): 15 to 639 s each on 16 vCPUs (AMD EPYC, Intel Xeon).", "r²SCAN+rVV10 levels of a slab (136 atoms): 137 s on 16 vCPUs (AMD EPYC)."]}